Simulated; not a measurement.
{"what": "the O 1s and Al 2p XPS lines at a defect", "defect": "interstitial H", "place": "5.0 Å into the amorphous Al₂O₃ from interface 1, the Ga face, (0001), of Al₀.₂₅Ga₀.₇₅N under Al₂O₃", "stack": "Al₂O₃ on Al₀.₂₅Ga₀.₇₅N(0001)", "series": ["XPS lines: interstitial H in a stack of Al₂O₃ on Al₀.₂₅Ga₀.₇₅N(0001), by its depth at interface 1, the Ga face, (0001), of Al₀.₂₅Ga₀.₇₅N under Al₂O₃"], "model": "The clean cell has 285 atoms and is 11.5 × 11.5 Å in the plane. It repeats 13 Å of Al₀.₂₅Ga₀.₇₅N and 11 Å of amorphous Al₂O₃, with no vacuum. The cell is a periodic stack of 13 Å of Al₀.₂₅Ga₀.₇₅N(0001), at GaN's r²SCAN lattice in the plane, and 11 Å of amorphous Al₂O₃, of about 3.2 g/cm³. The alloy's Al atoms lie at random, while its band edges are those of an ordered crystal. The channel's two faces have 12 N–Al, 10 Ga–O, 4 Al–O, 3 N–H and 1 Ga–H bonds. The film has just enough oxygen to close every shell. The learned potentials NEP89 and PET-MAD melted the film and cooled it over about 110 ps, with restraints that kept the faces' chosen bonds, the layers and a small dipole, and hindered its crystallising. It was chosen from several such quenches for a clean gap and a weak field in the channel, in r²SCAN, as Al₂O₃ on GaN(0001), whose elements were then changed. r²SCAN made and undid 24 defects in it, to let it settle, and relaxed its atoms and its period. A real interface has many local structures, and this is only one model. The disorder of so small a cell leaves a built-in field of about 0.6 V/nm in the film, in HSE06, which shifts its levels with depth. The Al₂O₃ has partly ordered, following the crystal, with its O in five planes, so it is no true glass, though its band edges are taken as the glass's.", "method": "XPS binding energies by ΔSCF in VASP 6.6.1, with plane waves to 420 eV and PAW potentials, in the screened hybrid HSE06, the meta-GGA r²SCAN and the GGA PBEsol, each self-consistent. A binding energy is the total energy with one core electron taken from one atom, less the ground state's, with the atoms held. The valence electrons relax about the hole. The hole is spherical and has no spin, and the other core electrons are frozen, so there are no multiplets, spin–orbit splittings, satellites or widths. The structures were relaxed beforehand in our DFT code's HSE06. The runs have the one k-point (¼, ¼, ¼). The electron leaves the cell, and the hole's periodic images are removed by this study's own solution of Komsa and Pasquarello's model, with the layers' calculated optical permittivities. That leaves a lone hole at its nearest interface, with the thick layer on each side going on for ever, and with any layer of under 8.5 Å between them as it is. No layer has free carriers. The defect has the lowest form that a search found near its site, from starts that were built by rule or proposed by learned potentials. It's named as it was built, and its bonds show what it became. Only a few of the added and near atoms have a hole. Most near ones were picked for a bond to an added atom or for the largest change of their potential in our DFT code, so they aren't typical. Each charge has the spin that a search for lower electronic states found in our DFT code, and keeps it with the hole. Of the charges that stayed at the defect, those given are up to three that HSE06 has lowest as the Fermi level crosses the gap of Al₀.₂₅Ga₀.₇₅N, with the one at its top, and the neutral one of a bare O vacancy. None under −4 was tried, and those over +4 only for some impurities and added protons. The defect's own images are removed by that model too, with static permittivities, and its cell is lined up with the clean stack at the far atoms. The PAW files are Al_GW, Ga_d, H, N and O. VASP's warning from BRMIX comes once, as a charged cell's run starts from neutral atoms' densities, and is harmless there. Where mixing didn't settle, a run went on by direct minimisation, and any error from FEXCP is that first try's.", "known_errors": "Against measurements, this study's HSE06 values (r²SCAN's at metals) were off on average by 0.32 eV (28.4%) in 55 shifts of atoms at interfaces or defects (with the right sign in 50 of the 51 of 0.3 eV or more), 0.33 eV (12.1%) in 16 shifts between layers (with the right sign in 16 of the 16 of 0.3 eV or more) and 0.42 eV (42% of a typical shift of 1 eV) in 38 lines counted from another element's or from a metal's Fermi level. Our marks are 25% with nine right signs in ten for each of the first two groups, and 0.5 eV for the third. By those, the first misses. Without GeO₂'s values, whose miss led us to change Ge's PAW file, the first group was 0.29 eV (26.6%) off, and the first misses. 49 more measured values have no calculated one. A measured peak's assignment to a bonding is itself often inferred, and some were measured on another shell, as Ga's and Ge's 3d. Of the shifts in the first two groups, O's 12 were 0.50 eV (32.1%) off. As a test of the frozen core, HSE06's shifts between gas molecules were set against all-electron ΔSCF in PySCF: O 1s was, on average over 15 shifts, 0.02 eV (1%) off; Al 2p was, on average over 2 shifts, 0.15 eV (12%) off. In r²SCAN, a cell of twice the area moved six shifts in three clean stacks by up to 0.04 eV (4% of a shift of 1 eV), and a 4 × 4 mesh of k-points by up to 0.01. A shift between two layers includes this model's interface dipole. Its error can only be judged from the band offsets, which have the functional's own error too. In our DFT code's HSE06 its barrier for holes from Al₀.₂₅Ga₀.₇₅N into amorphous Al₂O₃, at its (0001) face, is 0.77 eV (77%) under the median of 2 laboratories' measurements. Over this study's defects the size checks average 0.02, 0.03 and 0.07 eV at charges 0, ±1 and ±2 (about 9, 3 and 6% of the initial-state changes), though far-reaching forms have none. At ±3 and ±4, where few have one, the correction for the defect's images averages 0.4 eV (25%). No higher charge has one, so those are the least sure. ", "conventions": "A shift is positive where the binding energy is higher, and counts from a layer's mean line in the clean stack: O 1s from that of the amorphous Al₂O₃ and Al 2p from that of the Al₀.₂₅Ga₀.₇₅N. A mean line is that of the layer's regular inner atoms, with their mean initial state and the mean screening of up to three of them. A shift's initial-state part is that of the core's Kohn–Sham level in the ground state, and its final-state part is the rest, which comes from how the hole is screened. Each binding energy is calculated as a difference from the same line in a gas, and put on an absolute scale by the measured O 1s at 539.9 eV in H₂O (as given in Huang, J. Chem. Theory Comput., 20, 7990, 2024) and Al 2p at 79.33 eV in Al(C₅H₇O₂)₃ (as given in Schaaf, Lawrence Berkeley Laboratory preprint LBL-4176, 1975, on an old scale that is probably about 0.2 eV low). A shift uses no measured value. The valence edge of Al₀.₂₅Ga₀.₇₅N is its bulk's, at the layer's middle in the clean stack, in each functional's own bands, and a crystal's includes spin–orbit coupling. Its distance from this cell's last filled level is our DFT code's, with r²SCAN's for PBEsol. A measurement from the Fermi level is higher by that level's height over the edge. An IAO charge is an atom's charge in our DFT code's intrinsic atomic orbitals, in HSE06, without the hole. Atoms keep their numbers in the clean stack. A depth counts from the plane that divides two layers, which an interface's own atoms can lie on either side of. Interface 1 is the Ga face, (0001), of Al₀.₂₅Ga₀.₇₅N under Al₂O₃. Interface 2 is the N face, (000-1), of Al₀.₂₅Ga₀.₇₅N under Al₂O₃. Added atoms follow the last. A change is an atom's binding energy with the defect, less its own in the clean stack. Places in Å count from the defect's centre, with z across the layers. A size check is what a cell of twice the area, relaxed again, would add to a line's initial-state part, going by the potential at that atom in our DFT code's HSE06. The values don't include it.", "mean_lines_of_the_clean_stack": [{"line": "Al 2p", "layer": "Al₀.₂₅Ga₀.₇₅N", "inner_atoms": 11, "of_which_a_hole_counts_in_the_mean": 1, "shift_eV": "the zero", "Al 2p binding energy from the valence edge of Al₀.₂₅Ga₀.₇₅N, eV": {"HSE06": 71.44, "r²SCAN": 71.99, "PBEsol": 72.3}, "standard_deviation_of_their_initial_state_shifts_in_PBEsol_eV": 0.08, "slope_of_the_layer's_initial_state_shifts_along_z_in_PBEsol_eV_per_nm": -0.04, "part of the line that is screening by the other layers, in the continuum model, eV": 0.04}, {"line": "Al 2p", "layer": "amorphous Al₂O₃", "inner_atoms": 27, "of_which_a_hole_counts_in_the_mean": 3, "shift_eV": {"HSE06": 1.28, "r²SCAN": 1.3, "PBEsol": 1.19}, "Al 2p binding energy from the valence edge of Al₀.₂₅Ga₀.₇₅N, eV": {"HSE06": 72.72, "r²SCAN": 73.29, "PBEsol": 73.49}, "standard_deviation_of_their_initial_state_shifts_in_PBEsol_eV": 0.39, "slope_of_the_layer's_initial_state_shifts_along_z_in_PBEsol_eV_per_nm": 0.51, "part of the line that is screening by the other layers, in the continuum model, eV": -0.08}, {"line": "O 1s", "layer": "amorphous Al₂O₃", "inner_atoms": 40, "of_which_a_hole_counts_in_the_mean": 3, "shift_eV": "the zero", "O 1s binding energy from the valence edge of Al₀.₂₅Ga₀.₇₅N, eV": {"HSE06": 528.96, "r²SCAN": 529.58, "PBEsol": 529.88}, "standard_deviation_of_their_initial_state_shifts_in_PBEsol_eV": 0.44, "slope_of_the_layer's_initial_state_shifts_along_z_in_PBEsol_eV_per_nm": 0.51, "part of the line that is screening by the other layers, in the continuum model, eV": -0.09}], "the_same_atoms_in_the_clean_stack": [{"atom": "O217", "place": "4.9 Å into the amorphous Al₂O₃ from interface 1", "bonds_angstrom": {"Al174": 1.689, "Al209": 1.729}, "bond_angles_degrees": [120], "iao_charge": -0.96, "O 1s shift, eV": {"HSE06": -1.36, "r²SCAN": -1.34, "PBEsol": -1.3}, "parts_of_PBEsol's_shift_eV": {"initial_state": -1.24, "final_state": -0.06}}, {"atom": "Al178", "place": "4.8 Å into the amorphous Al₂O₃ from interface 1", "bonds_angstrom": {"O197": 1.752, "O170": 1.775, "O281": 1.828, "O207": 1.83}, "iao_charge": 1.37, "Al 2p shift, eV": {"HSE06": 1.61, "r²SCAN": 1.6, "PBEsol": 1.5}, "parts_of_PBEsol's_shift_eV": {"initial_state": 0.75, "final_state": 0.75}}, {"atom": "Al174", "place": "4.5 Å into the amorphous Al₂O₃ from interface 1", "bonds_angstrom": {"O217": 1.689, "O169": 1.765, "O206": 1.781, "O207": 1.787}, "iao_charge": 1.33, "Al 2p shift, eV": {"HSE06": 0.62, "r²SCAN": 0.62, "PBEsol": 0.57}, "parts_of_PBEsol's_shift_eV": {"initial_state": -0.18, "final_state": 0.75}}], "with_the_defect": [{"charge": "+1", "net_spin_moment_mu_B": 0, "Fermi levels at which our DFT code's HSE06 has it lowest of the charges that stayed at the defect, in eV over the valence edge of Al₀.₂₅Ga₀.₇₅N where that layer comes nearest, in a gap of 3.71 eV": [0.0, 3.14], "place": "4.9 Å into the amorphous Al₂O₃ from interface 2", "new_bonds_angstrom": {"O217–H286": 0.98}, "broken_bonds_angstrom": {"Al196–O234": 2.63}, "atoms_with_a_hole": [{"atom": "O217", "which": "bonded to the added H", "place": "4.9 Å into the amorphous Al₂O₃ from interface 1", "bonds_angstrom": {"H286": 0.978, "Al174": 1.77, "Al209": 1.815}, "bond_angles_degrees": [101, 120, 128], "iao_charge": -0.79, "O 1s shift, eV": {"HSE06": 1.81, "r²SCAN": 1.79, "PBEsol": 1.64}, "parts_of_PBEsol's_shift_eV": {"initial_state": 1.07, "final_state": 0.57}, "change_eV": {"HSE06": 3.16, "r²SCAN": 3.12, "PBEsol": 2.94}, "parts_of_PBEsol's_change_eV": {"initial_state": 2.31, "final_state": 0.63}, "size_check_eV": 0.02}, {"atom": "Al178", "which": "3.3 Å from the defect's centre", "place": "4.8 Å into the amorphous Al₂O₃ from interface 1", "bonds_angstrom": {"O197": 1.742, "O170": 1.774, "O281": 1.814, "O207": 1.848}, "iao_charge": 1.37, "Al 2p shift, eV": {"HSE06": 2.0, "r²SCAN": 1.98, "PBEsol": 1.86}, "parts_of_PBEsol's_shift_eV": {"initial_state": 1.11, "final_state": 0.75}, "change_eV": {"HSE06": 0.39, "r²SCAN": 0.38, "PBEsol": 0.36}, "parts_of_PBEsol's_change_eV": {"initial_state": 0.36, "final_state": 0.0}, "size_check_eV": 0.03}, {"atom": "Al174", "which": "2.2 Å from the defect's centre", "place": "4.4 Å into the amorphous Al₂O₃ from interface 1", "bonds_angstrom": {"O206": 1.747, "O169": 1.751, "O217": 1.77, "O207": 1.783}, "iao_charge": 1.37, "Al 2p shift, eV": {"HSE06": 1.84, "r²SCAN": 1.82, "PBEsol": 1.69}, "parts_of_PBEsol's_shift_eV": {"initial_state": 0.94, "final_state": 0.75}, "change_eV": {"HSE06": 1.22, "r²SCAN": 1.2, "PBEsol": 1.12}, "parts_of_PBEsol's_change_eV": {"initial_state": 1.11, "final_state": 0.01}, "size_check_eV": 0.02}], "near_atoms_angstrom": {"H286": [0.0, 0.0, 0.0], "O217": [-0.12, -0.12, -0.96], "O205": [0.6, 0.47, 1.43], "Al174": [1.51, 0.26, -1.54], "Al195": [-1.29, 0.54, 1.96], "Al209": [-1.25, -1.39, -1.59], "Al224": [1.95, -0.89, 1.42], "O169": [2.32, -0.97, -0.59], "O207": [1.47, 2.0, -1.15], "O260": [-1.85, -1.18, 1.64], "O233": [-2.7, -0.31, -0.94], "O239": [-1.22, -2.65, -0.3], "Al273": [0.91, 2.3, 1.68], "O172": [1.06, -2.46, 1.34], "Al192": [-0.76, -2.68, 1.5], "O170": [-1.67, 2.65, -0.53], "O237": [-2.81, 1.11, 1.09], "Al178": [-0.04, 3.07, -1.09]}, "PBEsol's initial-state changes of the near atoms' lines, with no hole, eV": {"O217 1s": 2.31, "O205 1s": 0.96, "Al174 2p": 1.11, "Al195 2p": 0.38, "Al209 2p": 0.72, "Al224 2p": 0.55, "O169 1s": 0.37, "O207 1s": 0.6, "O260 1s": 0.37, "O233 1s": 0.43, "O239 1s": 0.35, "Al273 2p": 0.49, "O172 1s": 0.33, "Al192 2p": 0.32, "O170 1s": 0.46, "O237 1s": 0.36}}, {"charge": "−1", "net_spin_moment_mu_B": 0, "Fermi levels at which our DFT code's HSE06 has it lowest of the charges that stayed at the defect, in eV over the valence edge of Al₀.₂₅Ga₀.₇₅N where that layer comes nearest, in a gap of 3.71 eV": [3.15, 3.71], "place": "3.4 Å into the amorphous Al₂O₃ from interface 1", "new_bonds_angstrom": {"Al178–H286": 1.6, "Al194–O281": 1.96, "Al276–H286": 1.69}, "broken_bonds_angstrom": {"Al178–O281": 3.13, "O267–Al275": 2.45}, "atoms_with_a_hole": [{"atom": "O217", "which": "2.4 Å from the defect's centre", "place": "5.2 Å into the amorphous Al₂O₃ from interface 1", "bonds_angstrom": {"Al174": 1.696, "Al209": 1.717}, "bond_angles_degrees": [119], "iao_charge": -0.96, "O 1s shift, eV": {"HSE06": -1.71, "r²SCAN": -1.69, "PBEsol": -1.62}, "parts_of_PBEsol's_shift_eV": {"initial_state": -1.57, "final_state": -0.05}, "change_eV": {"HSE06": -0.35, "r²SCAN": -0.35, "PBEsol": -0.32}, "parts_of_PBEsol's_change_eV": {"initial_state": -0.33, "final_state": 0.01}, "size_check_eV": -0.03}, {"atom": "Al178", "which": "bonded to the added H", "place": "4.3 Å into the amorphous Al₂O₃ from interface 1", "bonds_angstrom": {"H286": 1.599, "O197": 1.716, "O170": 1.77, "O207": 1.801}, "iao_charge": 1.3, "Al 2p shift, eV": {"HSE06": 1.01, "r²SCAN": 1.0, "PBEsol": 0.92}, "parts_of_PBEsol's_shift_eV": {"initial_state": 0.34, "final_state": 0.58}, "change_eV": {"HSE06": -0.6, "r²SCAN": -0.6, "PBEsol": -0.58}, "parts_of_PBEsol's_change_eV": {"initial_state": -0.41, "final_state": -0.17}, "size_check_eV": -0.05}, {"atom": "Al174", "which": "2.5 Å from the defect's centre", "place": "4.5 Å into the amorphous Al₂O₃ from interface 1", "bonds_angstrom": {"O217": 1.696, "O169": 1.754, "O206": 1.779, "O207": 1.831}, "iao_charge": 1.33, "Al 2p shift, eV": {"HSE06": 0.45, "r²SCAN": 0.47, "PBEsol": 0.42}, "parts_of_PBEsol's_shift_eV": {"initial_state": -0.3, "final_state": 0.72}, "change_eV": {"HSE06": -0.16, "r²SCAN": -0.15, "PBEsol": -0.15}, "parts_of_PBEsol's_change_eV": {"initial_state": -0.13, "final_state": -0.02}, "size_check_eV": -0.02}], "near_atoms_angstrom": {"H286": [0.0, 0.0, 0.0], "Al178": [0.37, 1.24, 0.94], "Al276": [0.36, -0.89, -1.39], "O234": [-0.81, -2.1, -0.68], "O217": [0.37, -1.47, 1.81], "O197": [0.27, 2.36, -0.35], "O154": [-0.23, 0.55, -2.33], "O206": [2.0, -1.29, -0.58], "O267": [-2.45, 0.14, -0.29], "Al174": [1.91, -1.13, 1.19], "O207": [2.0, 0.68, 1.46], "O170": [-1.09, 1.33, 1.95], "Al275": [-1.3, 1.94, -1.49], "Al262": [-2.34, 0.04, 1.62], "Al209": [-0.56, -2.71, 1.07], "Al189": [-2.6, -1.72, -0.49], "O233": [-2.15, -1.74, 1.52]}, "PBEsol's initial-state changes of the near atoms' lines, with no hole, eV": {"Al178 2p": -0.41, "Al276 2p": -0.35, "O234 1s": -0.17, "O217 1s": -0.33, "O197 1s": -0.35, "O154 1s": -0.4, "O206 1s": -0.43, "O267 1s": -0.46, "Al174 2p": -0.13, "O207 1s": 0.05, "O170 1s": 0.02, "Al275 2p": -0.25, "Al262 2p": -0.13, "Al209 2p": -0.36, "Al189 2p": -0.22, "O233 1s": -0.21}}], "agreement_of_the_functionals_on_the_changes": {"margin": 0.1, "all methods": {"on_each_atom's_sign": {"agree": 6, "disagree": 0}, "on_each_pair's_order": {"agree": 15, "disagree": 0}}, "r²SCAN against HSE06": {"on_each_atom's_sign": {"agree": 6, "disagree": 0}, "on_each_pair's_order": {"agree": 15, "disagree": 0}, "mean_difference": -0.01, "mean_absolute_difference_as_percent_of_the_mean_size": 1.4, "mean_absolute_difference_in_changes_between_atoms_as_percent_of_their_mean_size": 1.3}, "PBEsol against HSE06": {"on_each_atom's_sign": {"agree": 6, "disagree": 0}, "on_each_pair's_order": {"agree": 15, "disagree": 0}, "mean_difference": -0.0483, "mean_absolute_difference_as_percent_of_the_mean_size": 7.0, "mean_absolute_difference_in_changes_between_atoms_as_percent_of_their_mean_size": 6.9}}, "median minutes for one hole on 32 CPUs, with each functional starting from the last one's orbitals": {"PBEsol": 4.6, "r²SCAN": 5.8, "HSE06": 39.1}, "run_times": ["single points of the ground state in VASP, in PBEsol, then r²SCAN, then HSE06, 3 runs (285 to 286 atoms): 2,915 to 4,565 s each on 32 vCPUs (AMD EPYC, Intel Xeon).", "single points with a core hole in VASP, in PBEsol, then r²SCAN, then HSE06, 14 runs (285 to 286 atoms): 2,008 to 20,908 s each on 32 vCPUs (AMD EPYC, Intel Xeon)."]}